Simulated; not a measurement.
{"formula": "CeIrSb", "space_group": "Pnma", "property": "Bader charges", "method": {"name": "r²SCAN, with Bader's analysis of the density", "program": "our DFT code", "known_error": "In our tests on over 100 crystals, our DFT code's and VASP's mean charges of an element differed by 0.01 e in the median, and by about 0.3 e at most, in perchlorates, where our DFT code's match a calculation with all the electrons."}, "notes": ["A Bader charge is not an oxidation state: in a salt it's usually smaller, and in an alloy it also counts how the atoms share the space.", "Our own script averages the atoms' charges, and gives any maximum of the density on a bond between two like atoms of a non-metal or metalloid to those atoms.", "Electrons between the atoms, as in an electride, count as an atom's unless the density has a maximum there.", "The values leave out spin–orbit coupling.", "The remaining notes are on the crystal's structure and ground state.", "r²SCAN leaves the 4f electron of trivalent Ce at the Fermi level, which can make an insulator a metal. A partly filled 4f shell has several states in r²SCAN, and a calculation can end in one that is up to 0.1 eV per atom above the lowest.", "r²SCAN can give a metal moments that are too large, or that the real one lacks, and can choose the wrong order."], "structure": {"cell": {"a": 7.389, "b": 4.598, "c": 7.914}, "sites": [["Ce", "4c", 0.0147, 0.25, 0.1942], ["Ir", "4c", 0.2897, 0.25, 0.9132], ["Sb", "4c", 0.1758, 0.25, 0.5875]], "relaxed_in": "r²SCAN", "starting_structure": "a calculated one from the Materials Project"}, "values": {"mean_charges_e": {"Ce": 1.51, "Ir": -1.39, "Sb": -0.12}, "mean_basin_volumes_Å3": {"Ce": 20.1, "Ir": 24.8, "Sb": 22.3}}, "ground_state": {"method": "r²SCAN", "program": "our DFT code", "energy_above_hull_meV_per_atom": 0, "magnetic_order": "antiferromagnetic"}, "run_times": {"this_property": ["Our DFT code, r²SCAN single point with Bader charges (24 atoms, 180 k-points, spin-polarised): 16 min on 16 vCPUs (AMD EPYC)."]}}